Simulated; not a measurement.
{"formula": "Sn6Te5S", "space_group": "C2/m", "property": "plasma frequency and Fermi velocity", "method": {"name": "r²SCAN+rVV10", "program": "The DFT code and BoltzTraP2 26.3.1", "known_error": "In our tests on 28 metals, its plasma frequencies missed the measured ones by 13% in the median and were mostly too high, most of all in the magnets Fe and FeSn, at 1.7 and 2.6 times the measured."}, "caution": "Some of these results are doubtful; see the notes after them.", "structure": {"cell": {"a": 7.634, "b": 13.263, "c": 7.646, "beta": 109.66}, "sites": [["Sn", "4i", 0.2651, 0, 0.7413], ["Sn", "8j", 0.2385, 0.3415, 0.7405], ["Te", "2a", 0, 0, 0], ["Te", "4g", 0, 0.3251, 0], ["Te", "4h", 0, 0.1648, 0.5], ["S", "2d", 0, 0.5, 0.5]], "relaxed_in": "r²SCAN+rVV10", "starting_structure": "a calculated one from the Alexandria database"}, "values": {"plasma_frequency_eV": null, "rms_fermi_velocity_1e5_m_per_s": null, "resistivity_times_mean_free_path_1e-16_ohm_m2": null}, "ground_state": {"method": "r²SCAN+rVV10", "program": "dft", "energy_above_hull_meV_per_atom": 37, "magnetic_order": "none"}, "notes_on_the_results": {"notes": ["The sums over the Fermi surface are at 300 K, without spin–orbit coupling. The plasma frequency is Drude's, unscreened. All electrons are taken to have one mean free path λ, which isn't calculated. Correlations that make electrons heavier are left out. The figures below failed a check, so they are only a guide, and aren't given as values.", "The plasma frequency is 0.28 eV along b, 0.27 at 12° from [10−1] and 0.26 at 12° from [101], with a root mean square of 0.27. The root-mean-square velocity is 4.80 × 10⁵ m/s. On their own k-mesh, these sums have 0.004 states per eV and atom at the Fermi level.", "The resistivity times λ is 3500 × 10⁻¹⁶ Ω m² along b and 3600 across that direction, with a harmonic mean of 3600. A product of over 999 isn't given as a value, since it is only rough, and the k-mesh's noise can make it far too low.", "With under 0.02 states per eV and atom at the Fermi level the sums are unsure, since the k-meshes may miss or misjudge such small pockets of carriers.", "These figures aren't quite converged: between the two densest k-meshes that were used, the lowest, the middle and the highest plasma frequency differ by 0.01, 0.01 and 0.01 eV, and their root mean square by 3%.", "These figures fail our check of the slopes at some points, where the interpolated ones are about 8% too shallow.", "The remaining notes are on the crystal's structure and ground state.", "The ground state's bands, in r²SCAN+rVV10, touch or overlap only slightly, and that functional can close a real gap."]}, "run_times": {"this_property": ["r²SCAN+rVV10 single point with band energies, 19 runs (12 atoms, 5×5×5 k-mesh): from 11 s (bands at 68 k-points) to 1.8 min (bands at 1,609 k-points) on 16 vCPUs (AMD EPYC), summing to 20 min.", "BoltzTraP2, band interpolation and Boltzmann transport, 4 runs (12 atoms): from 2 s (4 bands, 68 irreducible k-points) to 8 s (5 bands, 1,241 irreducible k-points) on 4 vCPUs, summing to 16 s.", "BoltzTraP2, band interpolation and Boltzmann transport, 2 runs (12 atoms, 5 bands): 48 s (4,069 irreducible k-points) and 6.8 min (11,263 irreducible k-points) on 32 vCPUs (AMD EPYC).", "Together these used 9.3 vCPU-hours."]}}